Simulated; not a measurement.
{"property": "binding of a point defect to a dislocation", "host": "GaN", "host_structure": "wurtzite", "dislocation": "threading edge (a-type) dislocation", "burgers_vector": "1/3⟨11-20⟩, 3.18 Å long", "line": "[0001]", "glide_plane": "{1-100}", "form": "8 ring (rings as seen along the line), which in r²SCAN lies 0.12 eV/Å above the lowest form found", "defect": "Na in place of Ga", "series": ["Substitutes for Ga, and its vacancy, at the threading edge (a-type) dislocation (8 ring) in GaN, by defect", "Na in place of Ga at the dislocations of GaN, by dislocation"], "definition": "The defect's energy in the perfect crystal less that at its best place found at the core, each over the same cell without it, so that a positive value means attraction. The defect is defined by the atoms added and removed, and may take any shape. The main value has the Fermi level at the middle of each method's own gap, and on each side the charge that HSE06 makes stable there, among those found. The cores' own bands keep their filling.", "cell": "A periodic cell of 680 atoms, 10.4 Å long along the line, has two straight dislocations of opposite sign. Each lies 18 Å from the nearest other, and the cell was strained to cancel its mean stress, except along the line. One dislocation takes the defect.", "method": "Plane-wave PAW DFT in our DFT code, at 0 K, with no vibrations or spin–orbit coupling. Every run has a cutoff of 330 eV (the middle of its fade, and below the program's default for many elements) and Gaussian smearing of 0.01 eV. r²SCAN relaxed the structures, at its own lattice. The values in HSE06 and a dielectric-dependent r²SCAN hybrid (18.4% exact exchange, which is 1/ε∞ in r²SCAN) are single points on those. Each supercell's energy follows our DFT code's search for lower electronic states, magnetic ones included. The reference is a perfect supercell of 672 atoms with the same length along the line. Forces are under 0.02 eV/Å, at the k-point (¼, ¼, ¼). Charged cells have Kumagai and Oba's correction, with r²SCAN's static permittivity (a mean of 9.9), and the two cells are aligned by the potential at the atoms farthest from the cores. A charge counts only where our own test finds its carriers bound to the defect, and not spread through the cell or along a core. A carrier that only a hybrid's own relaxation would trap is missed.", "search": "At the core the learned potential PET-MAD made 61 relaxations, from unlike sites and from random leaps. At each charge of the main search another learned potential relaxed 41 starts. DFT relaxed 17 structures: the lowest of those and some sites picked for their strain or bonding, and at other charges its own lowest. The perfect crystal was searched likewise, with 7 in DFT.", "known_errors": "This kind of calculation missed its small check against measurements. In Si, r²SCAN binds neutral O 44% and neutral B 90% more strongly than measured, and neutral Au 53% more weakly, though measurements average over sites. A weaker check of sites, mostly against images of nitride alloys, passed with 9 of 10: in eight cases in GaN, AlN and diamond (four from one experiment) r²SCAN puts the solute on the observed side of the core, as its size alone would, and in GaN it picks the dislocation that gathers more Al, but not the one that gathers more Mg. Binding energies in other hosts, and the charge levels, are unchecked. In 15 repeats, a cell with 1.8 times the atoms changed r²SCAN's binding by 0.025 eV (3%) on average, and by up to 0.08 eV (20%) for a charged dopant in GaAs. In 5, a longer line changed it by 0.016 eV (1%) on average. In 29 random cases, two searches from different seeds, one twice as wide and neither with exchanges of atoms, gave main values within 0.05 eV in 25. For a vacancy and an interstitial in SiC they differed by 0.6 and 0.7 eV (19 and 66%). In 6 cases the energy at some charge differed by over 0.1 eV, so the other charges and the levels are less sure. On 67 bindings in 14 semiconductors, r²SCAN in VASP differed by 0.024 eV (2%) on average, and at most by 0.18 eV (43%), for Cu in InP. That leaves out five in which VASP ended in another spin state, and those in which it gave no value. In 58 tests of r²SCAN, PBEsol and RPBE on small cells, these settings gave forces within 0.5% of those at 600 eV with the default cores.", "doubts": ["Some of these results are doubtful; see the notes after them."], "charge": {"at_the_core": -1, "in_the_perfect_crystal": -2}, "binding_energy_eV": {"r²SCAN": 2.53, "HSE06": 2.67, "dielectric-dependent r²SCAN hybrid": 2.76}, "agreement": "All find attraction. They span 0.23 eV, or 9% of their mean size.", "by_charge": {"+2": {"r²SCAN at the core": "leaves holes in a band", "r²SCAN in the perfect crystal": "leaves holes in a band"}, "+1": {"r²SCAN at the core": "not calculated", "r²SCAN in the perfect crystal": "4 N at 2.22–2.25 Å, 3.0 μB"}, "0": {"r²SCAN at the core": "4 N at 2.34–2.74 Å, 2.0 μB", "r²SCAN in the perfect crystal": "4 N at 2.20–2.22 Å, 2.0 μB", "binding_eV": {"r²SCAN": 3.15, "HSE06": 3.43}}, "−1": {"r²SCAN at the core": "4 N at 2.34–2.60 Å, 1.0 μB", "r²SCAN in the perfect crystal": "4 N at 2.21 Å, 1.0 μB", "binding_eV": {"r²SCAN": 2.89, "HSE06": 3.2}}, "−2": {"r²SCAN at the core": "4 N at 2.34–2.54 Å, 0.0 μB", "r²SCAN in the perfect crystal": "4 N at 2.20–2.21 Å, 0.0 μB", "binding_eV": {"r²SCAN": 2.37, "HSE06": 2.29}}}, "charge_levels": {"about": "Transitions between the charges that count, in eV above the perfect crystal's valence edge, so with no shallow, hydrogen-like ones. HSE06 has only the charges that r²SCAN makes stable in or near its gap, at the core or in the crystal. The core's are given only within the window in which the clean core stays neutral, as judged by the clean array's bands and by opening or forming a bond to trap two carriers, with like trials of one. Here it's narrowed by a deeper trap, which separate runs found by relaxing a guest's charged form without the guest.", "r²SCAN": {"crystal's_gap": 2.37, "in_the_perfect_crystal": {"+1/0": 0.12, "0/−1": 0.51, "−1/−2": 0.82}, "window": [0.5, 2.03], "at_the_core": {"0/−1": 0.76, "−1/−2": 1.34}, "binding_eV_with_the_Fermi_level_at_the_window's_ends": [3.15, 2.37]}, "HSE06": {"crystal's_gap": 3.21, "in_the_perfect_crystal": {"+1/0": 0.51, "0/−1": 0.97, "−1/−2": 1.07}, "window": [0.65, 2.76], "at_the_core": {"0/−1": 1.2, "−1/−2": 1.99}, "binding_eV_with_the_Fermi_level_at_the_window's_ends": [3.43, 2.29]}}, "by_place": {"about": "r²SCAN's binding at each unlike place that it relaxed, with the charge 0 there and in the perfect crystal.", "columns": ["x from the core's middle (Å)", "y", "the clean site's volume (% over the crystal's)", "nearest atoms", "binding (eV)"], "rows": [[-0.2, 2.3, 15.6, "4 N at 2.34–2.74 Å", 3.15], [-0.1, 2.3, 15.6, "4 N at 2.32–2.61 Å", 3.04], [1.4, 1.6, 10.7, "5 N + 1 Ga at 2.42–2.96 Å", 2.95], [-1.6, 1.6, 10.4, "5 N + 1 Ga at 2.39–2.93 Å", 2.84], [-0.1, 0.0, 6.8, "6 N + 5 Ga at 2.33–2.91 Å", 2.71], [1.5, 1.6, 10.7, "5 N + 1 Ga at 2.40–2.93 Å", 2.71], [1.7, -1.8, -8.3, "4 N at 2.07–2.27 Å, with 0 μB, for 2 in the crystal", 0.54], [-12.0, 0.3, -1.0, "4 N at 2.19–2.22 Å", 0.02, "between the dislocations"]]}, "structures_in_r²SCAN": {"about": "Of the main states. Atoms are given in Å from the guest, with z along the line, and at the core y normal to {1-100}. The crystal's nearest neighbours are 1.95 Å apart. A Löwdin charge depends on its basis, and suits only a comparison of the two places.", "clean_core": {"period_ang": 5.18, "in_5.18_ang_of_line": {"rings_of_3_4_5_or_7_atoms": {}, "atoms_without_their_four_usual_neighbours": {"Ga bonded to 3 N": 1, "N bonded to 3 Ga": 1}}, "shortest_and_longest_bonds_ang": {"Ga–N": [1.82, 2.22]}, "least_and_greatest_bond_angle_deg": [90, 129]}, "at_the_core": {"ang_from_the_core's_middle": 2.3, "side": "away from the extra half-plane (stretched)", "clean_site's_Voronoi_volume_percent_over_the_crystal's": 15.6, "clean_site's_neighbours": {"N": 4}, "electron's_potential_energy_at_the_clean_site_over_the_far_atoms'_eV": -0.58, "nearest_atoms": "4 N at 2.34–2.60 Å", "ang_off_its_site": 0.36, "host_atoms_that_moved_over_0.3_bonds": 5, "Lowdin_charge_e": 0.79, "moment_added_to_the_cell_muB": 1.0, "guest's_Hirshfeld_moment_muB": 0.01, "charge_correction_eV": 0.05, "atoms": ["Na 0.00 0.00 0.00", "N -0.05 2.31 -0.39", "N -0.57 0.27 2.27", "N -2.35 -0.69 -0.39", "N 2.43 -0.84 -0.39", "N -0.59 0.30 -2.91", "Ga 0.12 -2.98 0.42", "Ga -0.15 2.06 -2.27", "Ga -2.22 -0.58 -2.29", "Ga 1.66 2.92 0.27", "N 0.16 -2.62 2.20", "Ga -1.73 3.00 0.26"]}, "in_the_perfect_crystal": {"nearest_atoms": "4 N at 2.20–2.21 Å", "ang_off_its_site": 0.06, "host_atoms_that_moved_over_0.3_bonds": 0, "Lowdin_charge_e": 0.8, "moment_added_to_the_cell_muB": 0.0, "charge_correction_eV": 0.22, "atoms": ["Na 0.00 0.00 0.00", "N 1.81 -1.05 -0.68", "N 0.00 2.09 -0.68", "N -1.81 -1.05 -0.68", "N 0.00 0.00 2.21", "Ga 1.61 -0.93 -2.54", "Ga -1.61 -0.93 -2.54", "Ga 0.00 1.86 -2.54", "N 0.00 0.00 -3.18", "Ga 1.61 -2.75 0.04", "Ga -1.61 -2.75 0.04", "Ga 3.19 -0.02 0.04", "Ga -3.19 -0.02 0.04", "Ga 1.58 2.77 0.04", "Ga -1.58 2.77 0.04", "Ga 1.57 -0.91 2.65", "Ga -1.57 -0.91 2.65", "Ga 0.00 1.82 2.64"]}}, "notes_on_the_results": {"doubts": ["With the guest replaced by Ga again, the dislocation relaxed up to 0.41 eV below the clean cell in r²SCAN. In every method such a fall is taken off the binding of each state whose core has changed in that way, which for the main one is 0.29 eV in r²SCAN, 0.48 eV in HSE06 and 0.88 eV in the dielectric-dependent r²SCAN hybrid. A state that is only about halfway there is unsure by the whole fall, and a level includes any difference between its two charges' falls.", "Atoms over two bonds from the defect moved by up to 0.8 Å, so the core has shifted or been rebuilt, and the value holds for one defect in each 10 Å of line."]}, "run_times": ["r²SCAN relaxation of the host alone in the dipole's cell, with a search for lower electronic states, in our DFT code (680 atoms): 1,029 s on 32 vCPUs (AMD EPYC).", "a search of a defect's sites and shapes, with the learned potential PET-MAD, 2 runs (672 to 680 atoms): 238 to 392 s each on 16 vCPUs (AMD EPYC, Intel Xeon).", "r²SCAN relaxation of the defect in the dipole's cell, with a search for lower electronic states, in our DFT code, 17 runs (680 atoms): 42 to 401 s each on one H100.", "relaxations with a learned potential, and not DFT, 9 runs (672 to 680 atoms): 6 to 23 s each on one shared H100.", "r²SCAN relaxation of the host after the guest has left, in the dipole's cell, with a search for lower electronic states, in our DFT code, 5 runs (680 atoms): 46 to 55 s each on one H100.", "HSE06 single point of the defect in the dipole's cell, with a search for lower electronic states, in our DFT code, 3 runs (680 atoms): 89 to 115 s each on one H100.", "HSE06 single point of the host alone in the dipole's cell, with a search for lower electronic states, in our DFT code (680 atoms): 77 s on one H200.", "HSE06 single point of the host after the guest has left, in the dipole's cell, with a search for lower electronic states, in our DFT code (680 atoms): 88 s on one H100.", "r²SCAN relaxation of carriers that the clean core traps, in the dipole's cell, with a search for lower electronic states, in our DFT code, 2 runs (680 atoms): 3,060 to 13,334 s each on 32 vCPUs (AMD EPYC).", "r²SCAN relaxation of carriers that the clean core traps, in the dipole's cell, with a search for lower electronic states, in our DFT code, 7 runs (680 atoms): 47 to 89 s each on one H100.", "HSE06 single point of carriers that the clean core traps, in the dipole's cell, with a search for lower electronic states, in our DFT code (680 atoms): 86 s on one H100.", "dielectric-dependent r²SCAN hybrid single point of the defect in the dipole's cell, with a search for lower electronic states, in our DFT code (680 atoms): 150 s on one H100.", "dielectric-dependent r²SCAN hybrid single point of the host alone in the dipole's cell, with a search for lower electronic states, in our DFT code (680 atoms): 110 s on one H100.", "dielectric-dependent r²SCAN hybrid single point of the host after the guest has left, in the dipole's cell, with a search for lower electronic states, in our DFT code (680 atoms): 110 s on one H100.", "r²SCAN relaxation of the host alone in the perfect supercell, with a search for lower electronic states, in our DFT code (672 atoms): 531 s on 32 vCPUs (AMD EPYC).", "r²SCAN relaxation of the defect in the perfect supercell, with a search for lower electronic states, in our DFT code, 7 runs (672 atoms): 42 to 324 s each on one H100.", "HSE06 single point of the defect in the perfect supercell, with a search for lower electronic states, in our DFT code, 4 runs (672 atoms): 85 to 229 s each on one H100.", "HSE06 single point of the host alone in the perfect supercell, with a search for lower electronic states, in our DFT code (672 atoms): 81 s on one H100.", "dielectric-dependent r²SCAN hybrid single point of the defect in the perfect supercell, with a search for lower electronic states, in our DFT code (672 atoms): 106 s on one H100.", "dielectric-dependent r²SCAN hybrid single point of the host alone in the perfect supercell, with a search for lower electronic states, in our DFT code (672 atoms): 99 s on one H200."]}